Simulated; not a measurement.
{"formula": "C14H15NO2", "space_group": "P2_1", "property": "electric field gradients and quadrupole couplings", "method": {"name": "r²SCAN+rVV10", "program": "dft", "known_error": "In our tests on 74 crystals, 83 quadrupole couplings of various elements lay typically 10% from the measured ones, and within 25% four times in five, though small ones can be far off."}, "notes": ["The gradients are for atoms at rest. Vzz is the tensor's principal value of largest size. A coupling is the size of eQVzz/h, for the isotope's tabulated quadrupole moment Q (Stone, IAEA, INDC(NDS)-0833, 2021). A site's number counts its element's sites in the structure's order.", "Our tests had no ²H, and no ¹⁴N in a molecule. Where water or a CH₃, NH₃ or NH₄ group turns, a measured coupling is an average, and can be far smaller.", "The remaining notes are on the crystal's structure and ground state.", "In a crystal of molecules, the gap in r²SCAN+rVV10 was typically 35 to 45% narrower than by G₀W₀ in our tests."], "caution": "Some of these results are doubtful; see the notes after them.", "structure": {"cell": {"a": 9.255, "b": 6.027, "c": 10.285, "beta": 115.01}, "sites": [["C", "2a", 0.0111, 0, 0.355], ["C", "2a", 0.1049, 0.2131, 0.3595], ["C", "2a", 0.1587, 0.9084, 0.0722], ["C", "2a", 0.1727, 0.9818, 0.9504], ["C", "2a", 0.2254, 0.7057, 0.1376], ["C", "2a", 0.2493, 0.0499, 0.6606], ["C", "2a", 0.2548, 0.85, 0.8916], ["C", "2a", 0.2664, 0.9688, 0.5262], ["C", "2a", 0.2893, 0.8692, 0.7692], ["C", "2a", 0.3072, 0.571, 0.0818], ["C", "2a", 0.3216, 0.6451, 0.9594], ["C", "2a", 0.3728, 0.6829, 0.7656], ["C", "2a", 0.417, 0.8348, 0.5624], ["C", "2a", 0.427, 0.6286, 0.6527], ["H", "2a", 0.0534, 0.4339, 0.7531], ["H", "2a", 0.0731, 0.5278, 0.5976], ["H", "2a", 0.0717, 0.3488, 0.4122], ["H", "2a", 0.0907, 0.2698, 0.2542], ["H", "2a", 0.0935, 1.0087, 0.1167], ["H", "2a", 0.1191, 0.1379, 0.9008], ["H", "2a", 0.1284, 0.1125, 0.6303], ["H", "2a", 0.2109, 0.6538, 0.2324], ["H", "2a", 0.3298, 0.1915, 0.7036], ["H", "2a", 0.3529, 0.4959, 0.5835], ["H", "2a", 0.3564, 0.4124, 0.1298], ["H", "2a", 0.4232, 0.7887, 0.4625], ["H", "2a", 0.4629, 0.4117, 0.9096], ["H", "2a", 0.4507, 0.065, 0.3009], ["H", "2a", 0.4821, 0.4446, 0.3798], ["O", "2a", 0.1308, 0.8418, 0.4366], ["O", "2a", 0.2676, 0.1512, 0.4395], ["N", "2a", 0.3919, 0.547, 0.8796]], "relaxed_in": "r²SCAN+rVV10", "starting_structure": "a measured one from the Crystallography Open Database"}, "values": {"sites": {"C1": {"Vzz_1e21_V_per_m2": 4.01, "asymmetry": 0.22}, "C2": {"Vzz_1e21_V_per_m2": 3.91, "asymmetry": 0.25}, "C3": {"Vzz_1e21_V_per_m2": 2.48, "asymmetry": 0.13}, "C4": {"Vzz_1e21_V_per_m2": 2.49, "asymmetry": 0.22}, "C5": {"Vzz_1e21_V_per_m2": 2.51, "asymmetry": 0.06}, "C6": {"Vzz_1e21_V_per_m2": -0.46, "asymmetry": 0.78}, "C7": {"Vzz_1e21_V_per_m2": 1.97, "asymmetry": 0.34}, "C8": {"Vzz_1e21_V_per_m2": -3.58, "asymmetry": 0.98}, "C9": {"Vzz_1e21_V_per_m2": -0.76, "asymmetry": 0.94}, "C10": {"Vzz_1e21_V_per_m2": 2.21, "asymmetry": 0.32}, "C11": {"Vzz_1e21_V_per_m2": -2.55, "asymmetry": 0.13}, "C12": {"Vzz_1e21_V_per_m2": -2.68, "asymmetry": 0.1}, "C13": {"Vzz_1e21_V_per_m2": -0.76, "asymmetry": 0.68}, "C14": {"Vzz_1e21_V_per_m2": 0.87, "asymmetry": 0.84}, "H1": {"Vzz_1e21_V_per_m2": 2.75, "asymmetry": 0.06, "isotope": "2H", "quadrupole_coupling_size_MHz": 0.19, "highest_NQR_line_MHz": 0.145}, "H2": {"Vzz_1e21_V_per_m2": 2.66, "asymmetry": 0.06, "isotope": "2H", "quadrupole_coupling_size_MHz": 0.184, "highest_NQR_line_MHz": 0.14}, "H3": {"Vzz_1e21_V_per_m2": 2.68, "asymmetry": 0.06, "isotope": "2H", "quadrupole_coupling_size_MHz": 0.185, "highest_NQR_line_MHz": 0.142}, "H4": {"Vzz_1e21_V_per_m2": 2.72, "asymmetry": 0.05, "isotope": "2H", "quadrupole_coupling_size_MHz": 0.188, "highest_NQR_line_MHz": 0.143}, "H5": {"Vzz_1e21_V_per_m2": 2.95, "asymmetry": 0.07, "isotope": "2H", "quadrupole_coupling_size_MHz": 0.204, "highest_NQR_line_MHz": 0.156}, "H6": {"Vzz_1e21_V_per_m2": 2.92, "asymmetry": 0.06, "isotope": "2H", "quadrupole_coupling_size_MHz": 0.201, "highest_NQR_line_MHz": 0.154}, "H7": {"Vzz_1e21_V_per_m2": 2.69, "asymmetry": 0.03, "isotope": "2H", "quadrupole_coupling_size_MHz": 0.186, "highest_NQR_line_MHz": 0.141}, "H8": {"Vzz_1e21_V_per_m2": 2.86, "asymmetry": 0.07, "isotope": "2H", "quadrupole_coupling_size_MHz": 0.198, "highest_NQR_line_MHz": 0.151}, "H9": {"Vzz_1e21_V_per_m2": 2.74, "asymmetry": 0.02, "isotope": "2H", "quadrupole_coupling_size_MHz": 0.19, "highest_NQR_line_MHz": 0.143}, "H10": {"Vzz_1e21_V_per_m2": 2.63, "asymmetry": 0.04, "isotope": "2H", "quadrupole_coupling_size_MHz": 0.182, "highest_NQR_line_MHz": 0.138}, "H11": {"Vzz_1e21_V_per_m2": 2.9, "asymmetry": 0.07, "isotope": "2H", "quadrupole_coupling_size_MHz": 0.2, "highest_NQR_line_MHz": 0.154}, "H12": {"Vzz_1e21_V_per_m2": 2.8, "asymmetry": 0.03, "isotope": "2H", "quadrupole_coupling_size_MHz": 0.193, "highest_NQR_line_MHz": 0.146}, "H13": {"Vzz_1e21_V_per_m2": 3.61, "asymmetry": 0.16, "isotope": "2H", "quadrupole_coupling_size_MHz": 0.25, "highest_NQR_line_MHz": 0.197}, "H14": {"Vzz_1e21_V_per_m2": 2.67, "asymmetry": 0.01, "isotope": "2H", "quadrupole_coupling_size_MHz": 0.185, "highest_NQR_line_MHz": 0.139}, "H15": {"Vzz_1e21_V_per_m2": 2.76, "asymmetry": 0.03, "isotope": "2H", "quadrupole_coupling_size_MHz": 0.191, "highest_NQR_line_MHz": 0.144}, "O1": {"Vzz_1e21_V_per_m2": -19.1, "asymmetry": 0.86, "isotope": "17O", "quadrupole_coupling_size_MHz": 11.8, "highest_NQR_line_MHz": 3.19}, "O2": {"Vzz_1e21_V_per_m2": -19.0, "asymmetry": 0.87, "isotope": "17O", "quadrupole_coupling_size_MHz": 11.8, "highest_NQR_line_MHz": 3.17}, "N": {"Vzz_1e21_V_per_m2": -7.18, "asymmetry": 0.08, "Vzz_axis": "at 87° to the line to its nearest atom, an H", "isotope": "14N", "quadrupole_coupling_size_MHz": 3.55, "highest_NQR_line_MHz": 2.74}}}, "ground_state": {"method": "r²SCAN+rVV10", "program": "dft", "energy_above_hull_meV_per_atom": 168, "magnetic_order": "none"}, "notes_on_the_results": {"notes": ["Among the atoms of N, Vzz lies along 2 different directions.", "By Löwdin's projections, N's p orbital along the axis of Vzz holds 1.59 electrons, and the two across it 1.23 each on average. These counts move charge from anions to cations, so they compare only between sites with like neighbours, and to about 0.03 electron. In our tests such counts followed large changes of a gradient, but not always those of about 10%.", "Where the asymmetry is near 1, Vzz's sign and axis say little.", "The remaining notes are on the crystal's structure and ground state.", "Its volume ends 6% smaller than in the measured structure from which it began. The calculation leaves out thermal and zero-point expansion."]}, "run_times": {"this_property": ["r²SCAN+rVV10 single point with electric field gradients (64 atoms, 72 k-points): 29 s on 16 vCPUs (Intel Xeon).", "r²SCAN+rVV10 single point (64 atoms, 72 k-points): 56 s on 16 vCPUs (Intel Xeon).", "Together these used 23 vCPU-minutes."]}}